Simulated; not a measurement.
{"formula": "BaVSi2O7", "space_group": "Cmcm", "property": "infrared spectrum", "method": {"name": "r²SCAN+U (U = 1 eV on V), from the harmonic vibrations at Γ and the Born charges, with those charges from Berry phases, and with the electronic permittivity in HSE06", "program": "dft", "known_error": "In our tests of r²SCAN on 200 measured infrared and Raman lines of 41 crystals, half of the frequencies were within 1.6% and nine in ten within 7%, soft ones worst, but no intensity was compared with a measurement; none of those tests was on a magnet."}, "notes": ["In our tests HSE06's electronic permittivity was 5% below the measured one in MnO, and 7 to 25% below PBEsol+U's in four oxides.", "By symmetry, the optical modes are 9Ag + 8B1g + 4B2g + 9B3g, seen in Raman spectra alone; 10B1u + 10B2u + 8B3u, seen in infrared spectra alone; and 5Au, seen in neither.", "Only a few kinds of bond are examined in naming a mode's motion, so it may also stretch others.", "The magnetic order has less symmetry than the atoms, and the modes are averaged over its domains, so any splitting that it causes is left out.", "The lines are at their harmonic, transverse frequencies. Stability away from Γ wasn't calculated. Intensities are areas, averaged over directions and for a mole of the formula as it's written. A relative one has the largest as 100, and is null where symmetry forbids the line. Brackets give the direction of the field that is absorbed. Only the main shares of the kinetic energy are given.", "The remaining notes are on the crystal's structure and ground state.", "The crystal's relaxation began in space group Ama2 with 22 atoms in the primitive cell, and ended within 0.03 Å of the higher symmetry of space group Cmcm.", "r²SCAN+U can choose the wrong magnetic order, or give one to a crystal that really has none.", "A U can give moments to a compound with one d electron that really has none, as it does the metal SrVO₃, and VO₂, whose ions really pair."], "structure": {"cell": {"a": 5.357, "b": 15.298, "c": 7.099}, "sites": [["Ba", "4c", 0, 0.2933, 0.25], ["V", "4c", 0, 0.6047, 0.25], ["Si", "8f", 0, 0.1038, 0.5237], ["O", "4a", 0, 0, 0], ["O", "4c", 0, 0.5003, 0.25], ["O", "4c", 0, 0.869, 0.25], ["O", "16h", 0.2498, 0.1472, 0.0624]], "relaxed_in": "r²SCAN+U (U = 1 eV on V)", "starting_structure": "a calculated one from the Materials Project"}, "values": {"infrared_active_lines": 28, "strongest_line_cm-1": 937, "its_intensity_km_per_mol": 2102, "total_intensity_km_per_mol": 8193, "highest_polar_longitudinal_frequency_cm-1": 1283, "lines": [{"frequency_cm-1": 82, "symmetry": "B1g", "relative_intensity": null, "raman_active": true, "kinetic_energy": "Ba 46%, O 28%"}, {"frequency_cm-1": 93, "symmetry": "Ag", "relative_intensity": null, "raman_active": true, "kinetic_energy": "Ba 100%"}, {"frequency_cm-1": 99, "symmetry": "B3g", "relative_intensity": null, "raman_active": true, "kinetic_energy": "Ba 48%, O 23%, V 21%"}, {"frequency_cm-1": 110, "symmetry": "B1u (∥ c)", "relative_intensity": 0, "raman_active": false, "kinetic_energy": "O 68%, Si 22%"}, {"frequency_cm-1": 112, "symmetry": "B2u (∥ b)", "relative_intensity": 1, "raman_active": false, "kinetic_energy": "O 77%"}, {"frequency_cm-1": 123, "symmetry": "B1g", "relative_intensity": null, "raman_active": true, "kinetic_energy": "Ba 50%, O 28%, V 18%"}, {"frequency_cm-1": 128, "symmetry": "B3u (∥ a)", "relative_intensity": 4, "raman_active": false, "kinetic_energy": "Ba 56%, O 27%"}, {"frequency_cm-1": 137, "symmetry": "B2u (∥ b)", "relative_intensity": 5, "raman_active": false, "kinetic_energy": "Ba 53%, O 31%"}, {"frequency_cm-1": 140, "symmetry": "B1u (∥ c)", "relative_intensity": 3, "raman_active": false, "kinetic_energy": "Ba 49%, O 34%"}, {"frequency_cm-1": 146, "symmetry": "B3g", "relative_intensity": null, "raman_active": true, "kinetic_energy": "Ba 49%, O 28%"}, {"frequency_cm-1": 150, "symmetry": "Au", "relative_intensity": null, "raman_active": false, "kinetic_energy": "O 81%, Si 19%"}, {"frequency_cm-1": 159, "symmetry": "B2g", "relative_intensity": null, "raman_active": true, "kinetic_energy": "O 90%"}, {"frequency_cm-1": 160, "symmetry": "B3u (∥ a)", "relative_intensity": 0, "raman_active": false, "kinetic_energy": "O 88%"}, {"frequency_cm-1": 170, "symmetry": "Ag", "relative_intensity": null, "raman_active": true, "kinetic_energy": "V 64%, O 35%"}, {"frequency_cm-1": 177, "symmetry": "Au", "relative_intensity": null, "raman_active": false, "kinetic_energy": "O 99%"}, {"frequency_cm-1": 197, "symmetry": "B3g", "relative_intensity": null, "raman_active": true, "kinetic_energy": "O 86%"}, {"frequency_cm-1": 206, "symmetry": "B1g", "relative_intensity": null, "raman_active": true, "kinetic_energy": "O 87%"}, {"frequency_cm-1": 213, "symmetry": "B3u (∥ a)", "relative_intensity": 0, "raman_active": false, "kinetic_energy": "O 93%"}, {"frequency_cm-1": 215, "symmetry": "B1u (∥ c)", "relative_intensity": 0, "raman_active": false, "kinetic_energy": "O 85%"}, {"frequency_cm-1": 247, "symmetry": "B2u (∥ b)", "relative_intensity": 0, "raman_active": false, "kinetic_energy": "O 45%, V 33%, Si 20%"}, {"frequency_cm-1": 252, "symmetry": "B1u (∥ c)", "relative_intensity": 0, "raman_active": false, "kinetic_energy": "O 74%, Si 17%"}, {"frequency_cm-1": 269, "symmetry": "B1g", "relative_intensity": null, "raman_active": true, "kinetic_energy": "O 98%"}, {"frequency_cm-1": 274, "symmetry": "B3u (∥ a)", "relative_intensity": 0, "raman_active": false, "kinetic_energy": "O 99%"}, {"frequency_cm-1": 351, "symmetry": "B2g", "relative_intensity": null, "raman_active": true, "kinetic_energy": "O 81%, Si 19%"}, {"frequency_cm-1": 352, "symmetry": "Ag", "relative_intensity": null, "raman_active": true, "kinetic_energy": "O 93%"}, {"frequency_cm-1": 354, "symmetry": "B1g", "relative_intensity": null, "raman_active": true, "kinetic_energy": "O 81%"}, {"frequency_cm-1": 358, "symmetry": "B3g", "relative_intensity": null, "raman_active": true, "kinetic_energy": "O 84%"}, {"frequency_cm-1": 364, "symmetry": "B3u (∥ a)", "relative_intensity": 39, "raman_active": false, "kinetic_energy": "V 50%, O 50%"}, {"frequency_cm-1": 378, "symmetry": "B1u (∥ c)", "relative_intensity": 7, "raman_active": false, "kinetic_energy": "V 49%, O 39%"}, {"frequency_cm-1": 384, "symmetry": "Ag", "relative_intensity": null, "raman_active": true, "kinetic_energy": "O 84%"}, {"frequency_cm-1": 386, "symmetry": "B1g", "relative_intensity": null, "raman_active": true, "kinetic_energy": "O 61%, V 36%"}, {"frequency_cm-1": 397, "symmetry": "Au", "relative_intensity": null, "raman_active": false, "kinetic_energy": "O 100%"}, {"frequency_cm-1": 411, "symmetry": "B2u (∥ b)", "relative_intensity": 0, "raman_active": false, "kinetic_energy": "O 93%"}, {"frequency_cm-1": 412, "symmetry": "B3u (∥ a)", "relative_intensity": 0, "raman_active": false, "kinetic_energy": "O 96%"}, {"frequency_cm-1": 419, "symmetry": "B3g", "relative_intensity": null, "raman_active": true, "kinetic_energy": "Si 40%, O 36%, V 23%"}, {"frequency_cm-1": 427, "symmetry": "B1u (∥ c)", "relative_intensity": 30, "raman_active": false, "kinetic_energy": "O 65%, Si 35%"}, {"frequency_cm-1": 430, "symmetry": "B3g", "relative_intensity": null, "raman_active": true, "kinetic_energy": "O 61%, V 33%"}, {"frequency_cm-1": 442, "symmetry": "Au", "relative_intensity": null, "raman_active": false, "kinetic_energy": "O 63%, Si 37%"}, {"frequency_cm-1": 444, "symmetry": "B2g", "relative_intensity": null, "raman_active": true, "kinetic_energy": "O 72%, Si 28%"}, {"frequency_cm-1": 469, "symmetry": "B2u (∥ b)", "relative_intensity": 0, "raman_active": false, "kinetic_energy": "O 88%"}, {"frequency_cm-1": 481, "symmetry": "Ag", "relative_intensity": null, "raman_active": true, "kinetic_energy": "O 87%"}, {"frequency_cm-1": 500, "symmetry": "B1u (∥ c)", "relative_intensity": 19, "raman_active": false, "kinetic_energy": "O 56%, Si 28%, V 16%"}, {"frequency_cm-1": 523, "symmetry": "B2u (∥ b)", "relative_intensity": 30, "raman_active": false, "kinetic_energy": "O 64%, Si 33%"}, {"frequency_cm-1": 534, "symmetry": "B1g", "relative_intensity": null, "raman_active": true, "kinetic_energy": "O 60%, Si 23%, V 17%"}, {"frequency_cm-1": 536, "symmetry": "B3u (∥ a)", "relative_intensity": 0, "raman_active": false, "kinetic_energy": "O 59%, Si 25%, V 17%"}, {"frequency_cm-1": 590, "symmetry": "Ag", "relative_intensity": null, "raman_active": true, "kinetic_energy": "Si 63%, O 36%"}, {"frequency_cm-1": 642, "symmetry": "B2u (∥ b)", "relative_intensity": 4, "raman_active": false, "kinetic_energy": "Si 60%, O 40%"}, {"frequency_cm-1": 694, "symmetry": "B3g", "relative_intensity": null, "raman_active": true, "kinetic_energy": "Si 63%, O 35%"}, {"frequency_cm-1": 789, "symmetry": "Ag", "relative_intensity": null, "raman_active": true, "kinetic_energy": "Si 76%, O 24%"}, {"frequency_cm-1": 883, "symmetry": "B1u (∥ c)", "relative_intensity": 54, "raman_active": false, "kinetic_energy": "O 79%, Si 21%", "motion": "stretches Si–O"}, {"frequency_cm-1": 913, "symmetry": "B3g", "relative_intensity": null, "raman_active": true, "kinetic_energy": "O 63%, Si 36%", "motion": "stretches Si–O"}, {"frequency_cm-1": 926, "symmetry": "Au", "relative_intensity": null, "raman_active": false, "kinetic_energy": "O 57%, Si 43%", "motion": "stretches Si–O"}, {"frequency_cm-1": 927, "symmetry": "B2g", "relative_intensity": null, "raman_active": true, "kinetic_energy": "O 56%, Si 44%", "motion": "stretches Si–O"}, {"frequency_cm-1": 937, "symmetry": "B3u (∥ a)", "relative_intensity": 100, "raman_active": false, "kinetic_energy": "O 57%, Si 43%", "motion": "stretches Si–O"}, {"frequency_cm-1": 938, "symmetry": "B1g", "relative_intensity": null, "raman_active": true, "kinetic_energy": "O 57%, Si 43%", "motion": "stretches Si–O"}, {"frequency_cm-1": 966, "symmetry": "Ag", "relative_intensity": null, "raman_active": true, "kinetic_energy": "O 70%, Si 20%", "motion": "stretches Si–O"}, {"frequency_cm-1": 969, "symmetry": "B2u (∥ b)", "relative_intensity": 0, "raman_active": false, "kinetic_energy": "O 72%, Si 23%", "motion": "stretches Si–O"}, {"frequency_cm-1": 995, "symmetry": "B1u (∥ c)", "relative_intensity": 23, "raman_active": false, "kinetic_energy": "O 87%", "motion": "stretches Si–O"}, {"frequency_cm-1": 1022, "symmetry": "B2u (∥ b)", "relative_intensity": 17, "raman_active": false, "kinetic_energy": "O 77%, V 20%", "motion": "stretches V–O"}, {"frequency_cm-1": 1033, "symmetry": "B3g", "relative_intensity": null, "raman_active": true, "kinetic_energy": "O 83%, Si 16%", "motion": "stretches Si–O"}, {"frequency_cm-1": 1043, "symmetry": "Ag", "relative_intensity": null, "raman_active": true, "kinetic_energy": "O 71%, V 16%", "motion": "stretches V–O"}, {"frequency_cm-1": 1192, "symmetry": "B1u (∥ c)", "relative_intensity": 0, "raman_active": false, "kinetic_energy": "O 83%, Si 17%", "motion": "stretches Si–O"}, {"frequency_cm-1": 1224, "symmetry": "B2u (∥ b)", "relative_intensity": 51, "raman_active": false, "kinetic_energy": "O 80%, Si 19%", "motion": "stretches Si–O"}]}, "ground_state": {"method": "r²SCAN+U", "program": "dft", "energy_above_hull_meV_per_atom": 0, "magnetic_order": "antiferromagnetic"}, "notes_on_the_results": {"notes": ["The Born charges, as means over directions and each element's atoms, are 2.79 for Ba, 3.17 for V, 3.41 for Si and −1.82 for O. A line's dipole needn't follow from the mean Born charges, since their principal values run from −3.24 to −0.67 for O."]}, "run_times": {"this_property": ["r²SCAN+U finite-difference Γ-point phonons with their ground state (44 atoms, 24 k-points, spin-polarised): 86 min on 16 vCPUs (AMD EPYC).", "r²SCAN+U single point with Berry-phase polarisation, 38 runs (44 atoms, 48 k-points, spin-polarised): 2.5 to 7.7 min each on 16 vCPUs, summing to 3.4 h.", "HSE06 single point (44 atoms, 12 k-points, spin-polarised): 7.3 min on 16 vCPUs (AMD EPYC).", "HSE06 DFPT permittivity and Born charges with their ground state (44 atoms, 12 k-points, spin-polarised): 35 min on 32 vCPUs (AMD EPYC).", "Together these used 98 vCPU-hours."]}}